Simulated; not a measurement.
{"formula": "Tl2Sn2S3", "space_group": "C2/c", "property": "refractive index and optical absorption", "method": {"name": "r²SCAN+rVV10 by independent particles, moved to HSE06's gap, without excitons, local fields, phonons or spin–orbit coupling", "program": "dft", "known_error": "In our tests on 54 crystals with direct gaps over 1.2 eV, it missed the refractive index measured below the gap by 3% on average, while Abbe numbers were about a quarter too high, and absorption near the edge was often only half the measured."}, "notes": ["If p, d or f levels of Tl form a band edge, spin–orbit coupling mixes them, which can brighten a weak or forbidden transition, though not one that parity forbids, and can shrink the spread between polarisations.", "The onsets share the error of HSE06's gap. In our tests on 150 semiconductors to which it gave 1 to 4 eV, HSE06 missed the measured gap by 0.3 eV on average, and was up to about 1 eV too narrow in ionic ones.", "Coordinates of k are in the reciprocal axes of the conventional cell.", "The remaining notes are on the crystal's structure and ground state.", "Without spin–orbit coupling, a narrow gap in r²SCAN+rVV10 of a compound of Sb, Te, Hg or Tl can be too wide as well as too narrow."], "caution": "Some of these results are doubtful; see the notes after them.", "structure": {"cell": {"a": 14.218, "b": 7.952, "c": 7.044, "beta": 106.02}, "sites": [["Tl", "8f", 0.1181, 0.1061, 0.015], ["Sn", "8f", 0.1202, 0.369, 0.4569], ["S", "4e", 0, 0.5877, 0.25], ["S", "8f", 0.2262, 0.4186, 0.1874]], "relaxed_in": "r²SCAN+rVV10", "starting_structure": "a calculated one from the Materials Project"}, "values": {"refractive_index_at_long_wavelengths": 3.22, "electronic_permittivity": 10.4, "refractive_index_at_589_nm": 4.11, "refractive_index_at_589_nm_by_polarisation": {"at 45° from c": 3.8, "along b": 4.12, "at 29° from a": 4.4}, "birefringence_at_long_wavelengths": 0.238, "birefringence_at_589_nm": 0.595, "abbe_number": null, "onset_of_direct_absorption_at_1_per_μm_eV": 1.4, "onset_above_band_gap_eV": 0.32, "onset_of_direct_absorption_at_10_per_μm_eV": 2.19, "direct_absorption_at_589_nm_per_μm": 6.5, "efficiency_of_an_ideal_solar_cell_0.5_μm_thick_by_direct_absorption_percent": 20.5}, "ground_state": {"method": "r²SCAN+rVV10", "program": "dft", "energy_above_hull_meV_per_atom": 0, "magnetic_order": "none"}, "notes_on_the_results": {"notes": ["Every transition is moved up by 0.27 eV, which makes the least direct gap 1.37 eV, as in HSE06. The band gap in HSE06 is 1.08 eV, and without phonons nothing is absorbed between the two.", "The transition across r²SCAN+rVV10's least direct gap, at a point near k = (0, 0.08, 0), is weak: its Kane energy 2|p|²/m is 0.81 eV, as a mean over polarisations. The first transition at that point whose mean Kane energy is 1 eV or more lies 0.79 eV higher.", "Some polarisation reaches 1 per μm at 1.37 eV, and at 1.82 eV all of them do, a spread of 0.46 eV. The first polarisation lies at 5° from c and the last at 28° from a, 73° apart. In between, the strongest absorption falls back to 1.8 per μm, at 1.77 eV.", "Up to 8 eV, the mean ε₂, smoothed, has a peak of 15 at 3.7 eV.", "Light of 589 nm lies above the direct gap, so the index there is the real part of a complex one, which we haven't tested and which can change fast with the wavelength. The mean index rises by 0.1783 from 656 to 486 nm, for an Abbe number of 17.5, which doesn't count, since the crystal absorbs at or near those wavelengths.", "Sunlight (AM1.5G) offers 44.6 mA/cm² above the band gap of 1.08 eV, of which a film 500 nm thick on a mirror, with no reflection at its front, absorbs 28.8 by direct transitions. With only the radiative loss of a perfect absorber with that gap, a film's efficiency would be 20.5%.", "Spin–orbit coupling, which is left out, narrows the least direct gap by 0.06 eV, and may move the onsets by as much."]}, "run_times": {"this_property": ["HSE06 single point with band energies (14 atoms, 48 k-points, bands at 3 k-points): 47 s on 16 vCPUs (AMD EPYC).", "r²SCAN+rVV10 single point with independent-particle optics, 2 runs (14 atoms, 84 k-points): 17 s (1 k-point for the optics, 22 empty bands) and 5.3 min (69 empty bands) on 16 vCPUs (AMD EPYC).", "Together these used 1.7 vCPU-hours."]}}